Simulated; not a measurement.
{"reaction": "HfCl3(NEt2) → HfCl2(NEt2) + Cl", "what": "Loss of Cl from trichloro(diethylamido)hafnium as a radical, in the gas", "ligands": {"NEt2": "diethylamido"}, "about": "Each species is calculated as one uncharged molecule in vacuum, in its lowest form found, whatever its form in a real solid, liquid or vapour. Molecules are chosen to fill series, and some have never been made.", "series": ["Loss of Cl from MCl3(NEt2) as a radical, in the gas", "Loss of X from Hf(NEt2)X3 as a radical, in the gas", "Loss of Cl from HfCl3Z as a radical, in the gas"], "method": {"program": "The DFT code, in Gaussian basis sets, with all electrons and scalar relativity (X2C).", "structures": "Shapes, conformers and spins were searched with the learned potential OrbMol-v2. The lowest few of each spin were then relaxed in PBE0-D3(BJ), which also gave the harmonic vibrations. That used x2c-TZVPPall on C and H, and the energies' basis on other atoms.", "energies": "Single points on those structures, each with a search for lower electronic states, in x2c-TZVPPall (quadruple zeta from K on) with added diffuse functions, and with no counterpoise correction. Open shells are unrestricted, and so is a singlet where that lowers it. Each species has the spin that is lowest in ωB97M-V, which is the main method. ωB97M(2) is a double hybrid. Its second-order term can fail badly for a partly filled d shell, above all in the first row.", "CCSD(T)": "On restricted Hartree–Fock orbitals, in x2c-TZVPPall, plus MP2's change on going to x2c-QZVPPall with added diffuse functions. Hf to Hg instead have cc-pwCVTZ-PP and cc-pwCVQZ-PP, with core potentials. The valence is correlated, with any shells just under it, and the rest is frozen. It isn't extrapolated to a complete basis.", "thermal_terms": "An ideal gas at 1 bar, of rigid rotors with PBE0-D3(BJ)'s unscaled harmonic vibrations. The entropy of modes under about 100 cm⁻¹ is damped by Grimme's formula. Only one conformer counts, so entropies and free energies of floppy molecules are rough. All the methods share these terms, and the spin–orbit shift.", "charges_and_bond_orders": "Intrinsic charges and spin populations come from the DFT code's own form of intrinsic atomic orbitals, and bond orders are Wiberg–Mayer indices in similar orbitals.", "spin_orbit_coupling": "Its shift is that of self-consistent two-component PBE0, in a triple-zeta basis with spin–orbit core potentials on heavy atoms. A light degenerate radical has its first-order lowering instead, and a free F, Cl or Br atom has its hydride's shift plus that lowering (an atom's from the DFT code's built-in PBE atom)."}, "check_against_measurements": "This reaction counts as unchecked, as the check had too few cases like it. On 30 measured transition metals' bond enthalpies (nearly all to F, Cl or methyl, and none of them to Zr or Hf), ωB97M-V is off by a mean of 18 kJ/mol (4.8%), and passes the marks that were set beforehand.", "check_of_the_search": "Of 139 random reactions that were searched again, with 2.5 times the effort and other random starts, 0 of 263 species and 2 of 32 saddles came out over 4 kJ/mol lower. The largest fall in a barrier was 41 kJ/mol (13%). The reaction enthalpies moved by a mean of 0.1 kJ/mol (0.04%). That leaves out 1 whose repeat hadn't ended.", "products_less_reactants": {"enthalpy_at_298_K_kJ_per_mol": {"ωB97M-V": 515.9, "PBE0-D3(BJ)": 508.9, "r²SCAN-D4": 513.3, "ωB97M(2)": 514.0, "CCSD(T)": 512.5}, "agreement": "The 5 values agree on its sign. They span 7 kJ/mol, or 1% of ωB97M-V's.", "its_parts_kJ_per_mol": {"ωB97M-V electronic energy": 522.5, "spin–orbit shift": -3.9, "PBE0-D3(BJ) zero-point energy": -4.7, "heating to 298 K": 2.0}, "PBE0-D3(BJ)_entropy_at_298_K_J_per_mol_K": 141, "ωB97M-V_Gibbs_energy_at_1_bar_kJ_per_mol": {"298 K": 474, "500 K": 445, "700 K": 415}, "D3(BJ)_dispersion's_part_of_PBE0's_value_kJ_per_mol": 9.5}, "the_broken_bond_in_PBE0-D3(BJ)": {"ligand": "Cl", "distances_Å": {"Hf–Cl": 2.338}, "bond_order": 0.97, "relaxed_force_constant_N_per_m": 230, "ligand's_intrinsic_charge_e": -0.38, "ligand's_Bader_charge_e": -0.66, "electronic_energy_to_part_the_unrelaxed_fragments_kJ_per_mol": 540, "their_relaxation_afterwards_kJ_per_mol": {"the rest": -25, "the ligand": 0}}, "ceilings_on_the_rate": {"method": "A rough ceiling, as no path was searched: the equilibrium constant, times the rate at which the two products would rejoin if every collision of hard spheres 5 Å across did so, and at most kT/h. A barrier to rejoining, a change of spin or the need to line up makes the real rate lower, perhaps by powers of ten. It's the forward rate alone, in the high-pressure limit, so a small molecule at a reactor's pressure can be far slower, and a surface far faster. The rates aren't checked against measurements, and an error of 10 kJ/mol changes one 8-fold at 300 °C. The methods share their entropies, whose error can be tenfold too, and isn't in the spread.", "200 °C": {"log10_of_the_rate_per_s": {"ωB97M-V": -39.7, "PBE0-D3(BJ)": -38.9, "r²SCAN-D4": -39.4, "ωB97M(2)": -39.5, "CCSD(T)": -39.3}, "spread_across_methods_in_powers_of_ten": 0.8, "in_ωB97M-V": {"set_by": "the products' parting", "ΔH_kJ_per_mol": 516, "log10_of_the_prefactor_of_exp(−ΔH/RT)_per_s": 17.2}}, "300 °C": {"log10_of_the_rate_per_s": {"ωB97M-V": -29.8, "PBE0-D3(BJ)": -29.1, "r²SCAN-D4": -29.5, "ωB97M(2)": -29.6, "CCSD(T)": -29.5}, "spread_across_methods_in_powers_of_ten": 0.6, "in_ωB97M-V": {"set_by": "the products' parting", "ΔH_kJ_per_mol": 516, "log10_of_the_prefactor_of_exp(−ΔH/RT)_per_s": 17.2}}, "400 °C": {"log10_of_the_rate_per_s": {"ωB97M-V": -22.8, "PBE0-D3(BJ)": -22.3, "r²SCAN-D4": -22.6, "ωB97M(2)": -22.6, "CCSD(T)": -22.5}, "spread_across_methods_in_powers_of_ten": 0.5, "in_ωB97M-V": {"set_by": "the products' parting", "ΔH_kJ_per_mol": 515, "log10_of_the_prefactor_of_exp(−ΔH/RT)_per_s": 17.2}}}, "species": [{"species": "HfCl3(NEt2)", "name": "trichloro(diethylamido)hafnium", "formula": "C4H10Cl3HfN", "spin": "singlet", "starts_relaxed": {"by the learned potential": 32, "by DFT, until clearly higher": 3}, "in_PBE0-D3(BJ)": {"bonds_to_the_centre": [{"ligand": "Cl", "count": 2, "distances_Å": {"Hf–Cl": 2.337}, "bond_order": 0.97, "relaxed_force_constant_N_per_m": 232, "ligand's_intrinsic_charge_e": -0.37}, {"ligand": "Cl", "count": 1, "distances_Å": {"Hf–Cl": 2.324}, "bond_order": 1.04, "relaxed_force_constant_N_per_m": 242, "ligand's_intrinsic_charge_e": -0.34}, {"ligand": "NEt2", "count": 1, "distances_Å": {"Hf–N": 1.965}, "bond_order": 1.12, "relaxed_force_constant_N_per_m": 387, "ligand's_intrinsic_charge_e": -0.17}], "angles_degrees": {"Cl–Hf–Cl": [110, 112], "Cl–Hf–N": [107, 108]}, "centre's_charge_e": {"intrinsic": 1.25, "Bader": 2.42}, "dipole_moment_D": 3.71, "highest_filled_level_eV": -7.25, "orbital_gap_eV": 5.91, "zero_point_energy_kJ_per_mol": 373.5, "entropy_at_298_K_J_per_mol_K": 504, "strongest_harmonic_infrared_bands_[cm⁻¹,km/mol]": [[374, 75], [382, 79], [1227, 58], [1407, 60], [3134, 80]], "atoms_Å": "Hf 0.000 0.000 0.000; Cl -1.972 0.039 -1.254; Cl 1.838 0.444 -1.375; Cl -0.100 1.426 1.832; C -0.837 -3.345 2.358; C 0.294 -2.382 2.037; N 0.221 -1.822 0.701; C 0.319 -2.755 -0.417; C 1.647 -3.483 -0.503; H -1.806 -2.863 2.222; H -0.807 -4.234 1.726; H -0.760 -3.677 3.395; H 1.258 -2.884 2.178; H 0.276 -1.551 2.745; H 0.173 -2.189 -1.353; H -0.516 -3.464 -0.393; H 1.803 -4.131 0.361; H 2.473 -2.772 -0.554; H 1.676 -4.110 -1.396"}}, {"species": "HfCl2(NEt2)", "name": "dichloro(diethylamido)hafnium", "formula": "C4H10Cl2HfN", "spin": "doublet", "⟨S²⟩_in_ωB97M-V": 0.752, "starts_relaxed": {"by the learned potential": 36, "by DFT, until clearly higher": 3}, "in_PBE0-D3(BJ)": {"bonds_to_the_centre": [{"ligand": "Cl", "count": 1, "distances_Å": {"Hf–Cl": 2.343}, "bond_order": 0.97, "relaxed_force_constant_N_per_m": 212, "ligand's_intrinsic_charge_e": -0.39}, {"ligand": "Cl", "count": 1, "distances_Å": {"Hf–Cl": 2.331}, "bond_order": 1.01, "relaxed_force_constant_N_per_m": 226, "ligand's_intrinsic_charge_e": -0.37}, {"ligand": "NEt2", "count": 1, "distances_Å": {"Hf–N": 1.984}, "bond_order": 1.11, "relaxed_force_constant_N_per_m": 343, "ligand's_intrinsic_charge_e": -0.22}], "angles_degrees": {"Cl–Hf–Cl": [123], "Cl–Hf–N": [117, 120]}, "centre's_charge_e": {"intrinsic": 0.97, "Bader": 1.9}, "centre's_intrinsic_spin_population": 1.05, "dipole_moment_D": 3.7, "highest_filled_level_eV": -5.23, "orbital_gap_eV": 3.44, "zero_point_energy_kJ_per_mol": 368.9, "entropy_at_298_K_J_per_mol_K": 480, "strongest_harmonic_infrared_bands_[cm⁻¹,km/mol]": [[374, 77], [1239, 56], [2993, 60], [3022, 43], [3134, 65]], "atoms_Å": "Hf 0.000 0.000 0.000; Cl 2.341 -0.036 -0.095; Cl -1.319 0.789 -1.753; C 0.641 -0.684 3.755; C 0.080 -1.343 2.507; N -0.829 -0.506 1.730; C -2.103 -0.261 2.369; C -3.053 0.518 1.485; H -0.148 -0.426 4.462; H 1.182 0.228 3.498; H 1.332 -1.360 4.262; H -0.428 -2.281 2.764; H 0.923 -1.641 1.864; H -2.557 -1.224 2.642; H -1.954 0.287 3.307; H -3.996 0.694 2.004; H -2.636 1.492 1.216; H -3.272 -0.022 0.562"}}, {"species": "Cl", "name": "chlorine atom", "formula": "Cl", "smiles": "[Cl]", "spin": "doublet", "⟨S²⟩_in_ωB97M-V": 0.752}], "run_times": ["search over shapes, conformers and spins, with the learned potential OrbMol-v2, 2 runs (18 to 19 atoms): 108 to 192 s each on 4 vCPUs (AMD EPYC).", "PBE0-D3(BJ) relaxations and vibrations, in the DFT code, 2 runs (18 to 19 atoms): 393 to 1,178 s each on 8 vCPUs (AMD EPYC).", "single points in four functionals, with PBE0's charges and bond orders, in the DFT code, 2 runs (18 to 19 atoms): 144 to 305 s each on 8 vCPUs (AMD EPYC).", "PBE0-D3(BJ) relaxations and vibrations, in the DFT code (1 atoms): 5 s on 4 vCPUs (Intel Xeon).", "single points in four functionals, with PBE0's charges and bond orders, in the DFT code (1 atoms): 7 s on 4 vCPUs (Intel Xeon).", "PBE0 single points without and with spin–orbit coupling, in the DFT code, 2 runs (18 to 19 atoms): 16 to 157 s each on 8 vCPUs (AMD EPYC).", "CCSD(T) in a triple-zeta basis, and MP2 in a quadruple-zeta one, in the DFT code (19 atoms): 650 s on 32 vCPUs (AMD EPYC).", "CCSD(T) in a triple-zeta basis, and MP2 in a quadruple-zeta one, in the DFT code (18 atoms): 82 s on one H100.", "PBE0 single points without and with spin–orbit coupling, in the DFT code (2 atoms): 3 s on 4 vCPUs (AMD EPYC).", "CCSD(T) in a triple-zeta basis, and MP2 in a quadruple-zeta one, in the DFT code (1 atoms): 4 s on 4 vCPUs (AMD EPYC).", "PBE0-D3(BJ) single points of the two unrelaxed fragments, in the DFT code (18 atoms): 42 s on 8 vCPUs (AMD EPYC)."]}